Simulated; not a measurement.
{"material": "Pm-3m FeRh(100) on C2/m Ni₃Sn₄(001)", "family": "joints between two conductors", "design": {"substrate": "Ni3Sn4", "film": "FeRh", "fit": 1}, "method": "One abrupt interface between two stoichiometric slabs in vacuum, at 0 K, with the film strained to the substrate. Indices are on the axes of each space group's standard setting. Each crystal was relaxed beforehand in r²SCAN+rVV10 in VASP. The learned potential PET-MAD ranked its faces and endings, and with D3 chose the arrangement, and but for magnetic metals and some other magnets set the film's thinning and inner displacements and each slab's far face, which DFT holds as they are. r²SCAN+rVV10 in our DFT code (PAW, 480 eV, dipole correction) relaxed up to 6 Å on each side of the interface, and the same atoms of each slab alone, for up to three pairs of endings. The values are those of the pair with the highest work of separation less the cost of its two cuts, which is the potential's less what the bare slabs gain in DFT.", "check_against_measurements": {"summary": "The works were compared with published values for 30 pairs. The 6 pairs of solid elements, whose values rest on estimated surface energies, were 0.27 J/m² off (root mean square), but the 24 of a metal on a carbide, nitride or boride, mostly measured as liquid drops and then raised by 28% (the median by which the solid metals' calculated surface energies exceed their liquids' measured surface tensions), were 1.3 J/m² too high on average, and their differences hardly beat predicting none (1.15 against 1.26 J/m²). The work functions of 41 faces, nearly all of elements, were 0.31 eV off, and 0.11 eV too low on average. Works between other compounds, and the distance, are unchecked. About a fifth of the library was added after this comparison: most of its magnets, ordered alloys and semimetals, every crystal of over 24 atoms, and those with Pr, Nd or a noble gas.", "properties": {"work of separation": {"bar": "missed, with an error in a change of 1.18 J/m², against a bar of 0.45 and 1.44 for predicting no change", "least_change_taken_as_resolved": "1.45 J/m²"}, "contact potential": {"bar": "missed, with an error in a change of 0.41 eV, against a bar of 0.30 and 0.82 for predicting no change", "least_change_taken_as_resolved": "0.45 eV"}}}, "warnings": ["r²SCAN often makes a magnetic metal's moments too large, as it may FeRh's.", "Nothing tests how far the two crystals would react in time, or whether this interface could be grown. Other faces, endings or oxygen contents can give very different values."], "substrate": {"formula": "Ni3Sn4", "space_group": "C2/m", "lattice_lengths_A": [12.135, 4.041, 5.201], "face": "(001)", "cells_in_the_ending": 1, "outer_planes_before_relaxing": "NiSn, Sn at 0.7 Å, Ni at 1.7 Å, Sn at 2.6 Å", "on_the_relaxed_bare_face": "each element's outermost atom lies at a depth of 0.0 Å for Sn and 0.1 Å for Ni", "bare_work_function_eV": 4.41}, "film": {"formula": "FeRh", "space_group": "Pm-3m", "lattice_lengths_A": [2.984, 2.984, 2.984], "face": "(100)", "cells_in_the_ending": 1, "outer_planes_before_relaxing": "Rh, Fe at 1.5 Å, Rh at 3.0 Å", "on_the_relaxed_bare_face": "each element's outermost atom lies at a depth of 0.0 Å for Rh and 1.4 Å for Fe", "note": "The lattice lengths are the unstrained crystal's, and the bare levels the strained film's.", "bare_work_function_eV": 4.32}, "fit": "3 cells of FeRh(100) on 1 of Ni₃Sn₄(001), with [011] along [010], in 24.5 Å² and 45 atoms; the film is strained by −4.2% and −4.3% in the plane and +4.6% along its normal", "values": {"work_of_separation_J_per_m2": 4.09, "shortest_distance_across_A": 2.62, "contact_potential_eV": -0.09}, "standard_errors": {}, "definitions": {"work_of_separation_J_per_m2": "The energy to part the interface into two relaxed slabs, with the film still strained.", "shortest_distance_across_A": "The shortest distance between an atom of the substrate and one of the film.", "contact_potential_eV": "The film's work function less the substrate's, on the bare faces that join."}, "search": ["the learned potential PET-MAD, with D3's dispersion, relaxed 32 placings of 2 pairs of endings, and has a work of separation of 4.01 J/m² for this one", "Ni₃Sn₄ ends, before relaxing and in one cell of its face, in NiSn, Sn at 0.7 Å, Ni at 1.7 Å, Sn at 2.6 Å", "FeRh ends, before relaxing and in one cell of its face, in Rh, Fe at 1.5 Å, Rh at 3.0 Å", "the potential has no spin, and was given V in place of Fe", "in the search, magnetic FeRh kept its bulk's structure throughout"], "other_endings": ["in the same DFT with FeRh ending in Fe, Rh at 1.5 Å, Fe at 3.0 Å, which ranks 0.70 J/m² behind: contact potential −0.62 eV and work of separation 3.45 J/m², with a bare work function of 3.79 eV for FeRh and Fe–Ni nearest across (its joined cell's furthest atom, of Fe, moved 0.20 Å)"], "bonding": "shortest distance across 2.62 Å (Rh–Ni, the film's atom first); contacts within 1.17 times their covalent radii and 0.7 Å of both atoms' shortest: Rh–Ni 16.3 per nm² at 2.62–2.74 Å, Rh–Sn 32.6 per nm² at 2.63–3.12 Å", "magnetism": ["bulk FeRh is ferromagnetic, with 3.4 µB on Fe and 1.1 µB on Rh and 4.4 µB for each formula unit, which came lowest from 4 collinear starts in VASP's r²SCAN before it was relaxed, by 55 meV for each magnetic atom; longer and non-collinear orders weren't tried, and the real crystal's may differ", "in our DFT code's spheres, which differ from VASP's, its magnetic atoms nearest the interface have 3.3 to 3.4 µB on Fe, against 3.4 µB on Fe at the bare face; inside the slab they have 3.4 µB on Fe", "with spins started as in the bulk, the joined cell has 50.4 µB, and its parts 52.8"], "moments_of_the_structures_atoms_bohr_magnetons": [-0.0, -0.0, 0.0, -0.0, -0.0, -0.0, -0.0, -0.01, -0.0, -0.0, 0.0, -0.0, -0.0, 0.0, -0.01, -0.0, 0.0, -0.01, -0.01, -0.01, -0.05, 3.37, 1.01, 3.38, 1.06, 3.38, 1.05, 3.35, 0.65, 3.34, 0.98, 3.38, 1.06, 3.38, 1.02, 3.34, 0.5, 3.34, 0.97, 3.38, 1.06, 3.38, 1.07, 3.37, 0.63], "structure": {"cell_A": [[4.041, 0.0, 0.0], [-2.02, 6.068, 0.0], [0.0, 0.0, 40.32]], "symbols": "Ni Sn Sn Ni Sn Sn Ni Ni Sn Sn Ni Sn Sn Ni Ni Sn Sn Ni Sn Sn Ni Fe Rh Fe Rh Fe Rh Fe Rh Fe Rh Fe Rh Fe Rh Fe Rh Fe Rh Fe Rh Fe Rh Fe Rh", "substrate_atoms": 21, "positions_from_the_learned_potential_A": [[-0.0, 0.56, 7.37], [2.02, 2.15, 7.28], [-0.0, 5.04, 7.74], [-0.0, 2.74, 8.79], [0.0, 0.36, 9.81], [2.02, 3.19, 10.34], [0.0, 4.87, 10.5], [2.02, 5.28, 12.14], [2.02, 0.92, 12.25], [0.0, 3.71, 12.88], [0.0, 1.36, 13.82], [2.02, 5.09, 14.77], [2.02, 1.81, 15.4], [0.0, 3.52, 15.51], [2.02, 3.91, 17.17], [0.0, 5.58, 17.23], [-0.0, 2.37, 17.86], [2.02, 6.06, 18.77], [2.02, 3.8, 19.94], [2.02, 0.34, 20.26], [0.0, 2.15, 20.33], [2.03, 0.17, 33.04], [0.01, 0.17, 31.48], [2.03, 0.17, 29.92], [0.01, 0.17, 28.36], [2.03, 0.17, 26.8], [0.01, 0.17, 25.24], [2.03, 0.17, 23.67], [0.01, 0.17, 22.11], [2.03, 4.22, 33.04], [0.01, 4.22, 31.48], [2.03, 4.22, 29.92], [0.01, 4.22, 28.36], [2.03, 4.22, 26.8], [0.01, 4.22, 25.24], [2.03, 4.22, 23.67], [0.01, 4.22, 22.11], [0.01, 2.19, 33.04], [2.03, 2.19, 31.48], [0.01, 2.19, 29.92], [2.03, 2.19, 28.36], [0.01, 2.19, 26.8], [2.03, 2.19, 25.24], [0.01, 2.19, 23.67], [2.03, 2.19, 22.11]], "relaxed_positions_A": [[-0.0, 0.56, 7.37], [2.02, 2.15, 7.28], [-0.0, 5.04, 7.74], [-0.0, 2.74, 8.79], [0.0, 0.36, 9.81], [2.02, 3.19, 10.34], [0.0, 4.87, 10.5], [2.02, 5.28, 12.14], [2.02, 0.92, 12.25], [0.0, 3.71, 12.88], [0.0, 1.36, 13.82], [2.02, 5.09, 14.77], [2.02, 1.81, 15.4], [0.0, 3.52, 15.51], [2.02, 3.93, 17.21], [0.0, 5.6, 17.22], [0.0, 2.38, 17.85], [2.02, 6.04, 18.76], [2.03, 3.78, 20.01], [2.03, 0.29, 20.28], [0.0, 2.05, 20.31], [2.03, 0.08, 33.05], [0.01, 0.08, 31.49], [2.03, 0.08, 29.93], [0.01, 0.08, 28.37], [2.03, 0.08, 26.77], [0.01, 0.08, 25.19], [2.03, 0.04, 23.59], [0.01, 0.07, 22.06], [2.03, 4.13, 33.05], [0.01, 4.13, 31.49], [2.03, 4.13, 29.93], [0.01, 4.13, 28.37], [2.03, 4.13, 26.77], [0.01, 4.12, 25.22], [2.03, 4.15, 23.58], [0.01, 4.12, 21.92], [0.01, 2.1, 33.05], [2.03, 2.1, 31.49], [0.01, 2.1, 29.93], [2.03, 2.1, 28.37], [0.01, 2.1, 26.77], [2.03, 2.1, 25.2], [0.01, 2.12, 23.59], [2.03, 2.13, 22.16]], "largest_force_eV_per_A": 0.043}, "notes_on_the_results": {"warnings": ["Real FeRh is ferromagnetic only above about 370 K, and an antiferromagnet below that (Barton et al., Sci. Rep. 7, 44397)."]}, "run_times": ["structure search with the learned potential PET-MAD and D3 (45 atoms): 107 s on 16 vCPUs (AMD EPYC).", "r²SCAN+rVV10 relaxation of a slab in our DFT code, 5 runs (21 to 45 atoms): 32 to 960 s each on 16 vCPUs (AMD EPYC).", "r²SCAN+rVV10 single point of a slab in our DFT code, 5 runs (21 to 45 atoms): 25 to 537 s each on 16 vCPUs (AMD EPYC, Intel Xeon)."]}